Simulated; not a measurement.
{"property": "adsorption energy", "adsorbate": "NH2", "adsorbate_name": "amino radical", "adsorbate_formula": "H2N", "surface": "bare monoclinic ZrO₂(001)", "series": ["Adsorption of NHx on bare monoclinic ZrO₂(001), changing the number of H", "Adsorption of the radicals CH3, NH2, OH and F on bare monoclinic ZrO₂(001), changing the element", "Adsorption of NH2 on monoclinic ZrO₂(001), changing how the surface is ended"], "definition": "The energy of the slab with one adsorbate, less those of the relaxed clean slab and the free adsorbate, so that a negative one means binding. It has no zero-point, thermal or spin–orbit term.", "method": "Plane-wave PAW DFT, with a dipole correction and Gaussian smearing of 0.01 eV, extrapolated to none. r²SCAN+rVV10 relaxed the slabs at a cutoff of 570 eV with the Γ point. rev-vdW-DF2, RPBE-D3, HSE06-D3 and ωB97M-V are self-consistent single points on those structures, at 510 eV (570 for ωB97M-V). D3 is the dftd3 library's, with zero damping for RPBE and Becke–Johnson damping for HSE06. The free adsorbate is in a box, at Γ. The DFT code's cutoffs are the middle of a smooth edge, and its single points have its search for lower electronic states. Its runs with the adsorbate are spin-polarised, with the total moment held.", "slab": "The slab was cut from the bulk crystal, with 4 trilayers, of which the lowest is held. Its back is bare and relaxed. Its cell has 64 O and 32 Zr, and one adsorbate on one side, which is 0.93 per nm².", "search": "The learned potential PET-MAD with D3 proposed poses from 80 starts and 24 further moves. DFT took a few steps in 10 trials, and went on to relax 5. The search was for the whole molecule, and didn't look for its reactions, whose products may lie much lower. Starts were put in contact, so a barrier may lie between the gas and a structure here.", "known_errors": "Against 25 measured energies of small molecules on bare MgO, TiO₂ and ZnO, r²SCAN+rVV10 passed our check. It missed them by 0.12 eV on average (20% of their mean), always binding too strongly, and changes between like cases by 0.08 eV (23%). The other methods' errors in the energies were 9% in rev-vdW-DF2, 17% in RPBE-D3, 24% in HSE06-D3 and 19% in ωB97M-V. None of those adsorbates was a radical or a reactive fragment, so this case counts as unchecked. In 76 adsorptions of molecules on silicon and, less often, its oxide and nitride, mostly weak ones, the mean differences from our values corrected to CCSD(T) were 8% (0.05 eV) for r²SCAN+rVV10, 10% for rev-vdW-DF2, 12% for ωB97M-V, 15% for RPBE-D3 and 17% for HSE06-D3. In 70 random cases, two searches that were at least as thorough as this one differed by over 0.05 eV in five (by up to 1.2 eV, or about 50%), and in a sixth only one of them found a minimum with the molecule whole. So a lower structure is missed in a few per cent or more. In 25 cases, 1.3 to 2 times the area moved the energy by 0.02 eV on average (1%), and 0.19 at most. In 27 cases on nine crystalline faces, a slab half as thick again moved it by 0.01 eV on average (1%) and 0.08 at most, but on rutile TiO₂(110) the thickness moved it by up to 0.3 eV (12%).", "notes": ["The energies here count from a higher, metastable form."], "adsorption_energy_eV": {"r²SCAN+rVV10": -1.65, "rev-vdW-DF2": -1.71, "RPBE-D3": -1.41, "HSE06-D3": -1.51, "ωB97M-V": -1.42}, "agreement": "The 5 functionals agree on the sign. They span 0.30 eV, or 18% of r²SCAN+rVV10's value.", "in_r²SCAN+rVV10": {"geometry": {"about": "A bond here is a distance within 0.4 Å of the sum of two covalent radii, or 0.3 Å with H.", "binding": "Its N is bonded to 2 Zr of the surface.", "bonds_to_the_surface": {"adsorbate N (which had bonds to 2 H) to surface Zr (which had bonds to 5 O)": {"ang": [2.37], "bond_index_ICOBI": [0.37]}, "adsorbate N (which had bonds to 2 H) to surface Zr (which had bonds to 6 O)": {"ang": [2.39], "bond_index_ICOBI": [0.35]}}, "height_of_its_lowest_N_over_the_outermost_O_ang": 0.77, "its_most_changed_bonds_free_and_adsorbed_ang": {"N–H": [[1.026, 1.015], [1.026, 1.02]]}, "angles_free_and_adsorbed_deg": {"at its bonded N": [[102.8], [109.3]]}, "largest_move_in_the_slab_but_for_H_ang": {"O": 0.14}, "shortest_distance_to_its_periodic_images_ang": 9.05}, "parts_of_the_energy_eV": {"straining_the_slab": 0.53, "straining_the_adsorbate": 0.03, "joining_the_two_in_those_shapes": -2.21}, "rVV10's_term_within_the_whole_eV": -0.16, "bader_charges_e": {"net_on_the_adsorbate's_atoms": -0.28, "at_its_closest_bonds_before_and_after": {"surface Zr (which had bonds to 5 O)": [2.61, 2.65], "adsorbate N (which had bonds to 2 H)": [-0.67, -1.12], "surface Zr (which had bonds to 6 O)": [2.63, 2.65]}}, "dipole_of_the_free_adsorbate_debye": 1.77, "shift_of_the_vacuum_level_on_adsorption_eV": -0.4, "moments_muB": {"free_adsorbate": 1.0, "clean_slab": 0.0, "slab_with_the_adsorbate": 1.0, "of_which_on_the_adsorbate_by_hirshfeld": 0.45, "largest_on_an_atom_of_the_slab": {"O": 0.44}}, "vibrations": {"about": "Harmonic and unscaled. The slab is fixed. Modes against the surface are rough, and those under 100 cm⁻¹ aren't listed.", "free_per_cm": [3455, 3361, 1531], "adsorbed_per_cm": [3557, 3440, 1502, 714, 593, 523, 329, 291, 177], "change_of_zero_point_energy_on_adsorption_eV": 0.17}, "other_relaxed_structures": [{"binding": "Its N is bonded to 1 Zr of the surface.", "closest_bonds": ["adsorbate N (which had bonds to 2 H) to surface Zr (which had bonds to 5 O), 2.37 Å"], "energy_from_the_same_zero_eV": -1.18}], "structure": {"about": "In Å, from the slab's nearest atom, with z along the outward normal.", "cell_ang": [[10.255, 0.0, 0.0], [0.0, 10.464, 0.0], [0.0, 0.0, 27.0]], "adsorbate": ["N 2.25 0.08 0.91", "H 2.49 -0.66 1.57", "H 1.71 0.79 1.38"], "nearest_atoms_of_the_slab": ["O 0.00 0.00 0.00", "O 2.43 2.74 0.25", "Zr 3.61 1.30 -0.60", "Zr 1.40 -1.32 -0.84", "O 2.47 -2.71 0.26", "O 2.89 -0.21 -1.86", "O 5.22 0.06 -0.04", "O -0.20 2.66 -1.40", "Zr -1.52 1.41 -0.65", "Zr 1.24 3.97 -0.83"]}}, "orbital_levels_from_the_vacuum_eV": {"about": "A thin slab's edges differ from a thick crystal's, and may be those of either face. An empty level within 1.2 eV of the vacuum is left out.", "r²SCAN+rVV10": {"clean_slab_over_the_whole_zone": {"highest_filled": -7.34, "lowest_empty": -3.36}, "free_adsorbate": {"highest_filled": -7.51, "lowest_empty": -3.56}, "with_the_adsorbate_on_the_mesh": {"highest_filled": -6.95, "lowest_empty": -5.71, "shares_of_those_on_the_adsorbate": [0.0, 0.42]}}, "HSE06": {"clean_slab_over_the_whole_zone": {"highest_filled": -8.05, "lowest_empty": -2.99}, "free_adsorbate": {"highest_filled": -8.4, "lowest_empty": -3.23}, "with_the_adsorbate_on_the_mesh": {"highest_filled": -7.65, "lowest_empty": -5.32, "shares_of_those_on_the_adsorbate": [0.01, 0.41]}}}, "runs_below": "They are those on the slab with its adsorbate, and any that ran out of memory. The references' had like inputs, and are left out with their warnings. The first steps were stopped after six on purpose, which the DFT code can call a failure.", "run_times": ["search for poses with the learned potential PET-MAD-S 1.6.0 and D3 (99 atoms): 663 s on 16 vCPUs (AMD EPYC).", "r²SCAN+rVV10 first steps from several poses in the DFT code, 3 runs (99 atoms): 331 to 791 s each on 8 vCPUs (AMD EPYC, Intel Xeon).", "r²SCAN+rVV10 relaxation, 5 runs (99 atoms): 176 to 587 s each on 8 vCPUs (AMD EPYC, Intel Xeon).", "r²SCAN+rVV10 forces at displaced structures, for vibrations, in the DFT code (99 atoms): 1,436 s on 8 vCPUs (Intel Xeon).", "r²SCAN+rVV10 single point, 2 runs (99 atoms): 160 to 304 s each on 8 vCPUs (Intel Xeon).", "rev-vdW-DF2 and RPBE single points (99 atoms): 128 s on 8 vCPUs (AMD EPYC).", "HSE06 single point (99 atoms): 1,944 s on 8 vCPUs (Intel Xeon).", "run in the DFT code that needed more memory: 1,526 s on 8 vCPUs (AMD EPYC).", "ωB97M-V single point (99 atoms): 1,852 s on 16 vCPUs (AMD EPYC)."]}